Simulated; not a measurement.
{"formula": "BaAg3Zn2", "space_group": "Cmcm", "property": "optical response and colour of a metal", "method": {"name": "r²SCAN", "program": "dft", "known_error": "In our tests on 21 metals, its reflectance near 633 nm missed the measured one by 4 percentage points in the median, but by 19 to 28 in copper, TiN and AuAl₂, and in an earlier test by 38 in VN."}, "notes": ["The spectrum is that of independent particles, without local fields or spin–orbit coupling. The free electrons' damping isn't calculated, but taken as 0.1 eV. The transitions between bands are smeared by 0.1 eV, and their lifetimes, which would smooth peaks and dips, are left out.", "A reflectance is a flat surface's at normal incidence, and the colour is that of its mirror reflection in daylight. They and ε are means over polarisations. The film is free-standing and has that mean ε, and the sunlight is AM1.5G. The sphere is far smaller than the wavelength, and a value for a range is a mean over photon energy.", "r²SCAN puts the filled d bands of Ag too high, so any transitions from them begin too low, in a true metal by some tenths of an eV.", "The lowest plasmon is taken as the first energy at which ε₁ rises through zero with an ε₂ under 2, or under 5 if that zero is sharp. The strongest peak of energy loss can lie far higher."], "values": {"unscreened_plasma_energy_of_free_electrons_eV": 3.94, "least_unscreened_plasma_energy_over_polarisations_eV": 2.83, "polarisation_of_plasmon_and_onset": "along b", "lowest_plasmon_eV": 7.64, "interband_onset_eV": null, "reflectance_percent": {"450 nm": 63, "550 nm": 69, "633 nm": 70, "650 nm": 71}, "permittivity_at_633_nm": {"ε1": -13, "ε2": 14}, "interband_ε2": {"0.5 eV": 73, "0.75 eV": 56, "1 eV": 44, "1.25 eV": 35, "1.5 eV": 30, "2 eV": 13, "3 eV": 5.7, "5 eV": 4.4}, "plasmonic_quality_−ε1/ε2_at_633_nm": 0.94, "colour_CIELAB": {"L*": 86, "a*": -1, "b*": 4, "C*": 4}, "sunlight_absorbed_by_an_opaque_piece_percent": 31, "daylight_through_a_10_nm_film_percent": 31, "width_of_hyperbolic_range_eV": 0.0, "absorption_of_a_small_sphere_in_water_um2_per_um3": {"400 to 700 nm": 25, "700 to 1350 nm": 3.8}, "mean_interband_ε2_from_800_to_2500_nm": 46}, "structure": {"cell": {"a": 10.994, "b": 8.87, "c": 5.389}, "sites": [["Ba", "4c", 0, 0.1764, 0.25], ["Ag", "4c", 0, 0.5641, 0.25], ["Ag", "8g", 0.1946, 0.7707, 0.25], ["Zn", "8e", 0.2892, 0, 0]], "relaxed_in": "r²SCAN", "starting_structure": "a calculated one from the Open Quantum Materials Database"}, "ground_state": {"method": "r²SCAN", "program": "dft", "energy_above_hull_meV_per_atom": 0, "magnetic_order": "none"}, "notes_on_the_results": {"notes": ["The free electrons' plasma energy is 3.94 eV (2.8 along a, 4.5 along b and 4.3 along c). The plasmon is given for light polarised along b, where the crystal conducts best. With the transitions between bands, the lowest plasmon lies at 7.64 eV, where that polarisation's ε₁ rises through zero and ε₂, with the free electrons' part, is 1.6. By axis, the lowest plasmons are: 7.39 eV (a zero at 0.37 eV is too damped) along a, 7.64 eV along b and 7.56 eV along c.", "For light polarised along b, the ε₂ of the transitions between bands is already over 1 at 0.3 eV, the lowest energy that is looked at, so no onset is given. A clear window, in which it stays under 1 just above the plasmon, is looked for only where the plasmon lies under 5 eV.", "At 633 nm, by axis, ε is −7.1 + 14i along a, −16 + 12i along b and −16 + 15i along c. Depending on the polarisation, it reflects 60% along a, 76% along b and 74% along c, a contrast of 15 points by the unrounded values.", "The absorption of a small sphere of it in water has no strong, clear peak between 0.5 and 5 eV, but rises to 95 μm² per μm³ by 5 eV. The sphere's plasmon needs ε₁ near −3.5 and a small ε₂.", "From 0.38 eV to 0.92 eV, ε₁ is negative for one polarisation and positive for another, and that is the widest of several such stretches. But to count as hyperbolic it has to be larger in size than ε₂ in both, and no such range is 0.05 eV wide. Within that stretch it comes nearest at 0.56 eV, where ε is 24 + 58i along a, −77 + 74i along b and −32 + 98i along c."]}, "run_times": {"this_property": ["r²SCAN single point with independent-particle optics (12 atoms, 240 k-points, 120-point k-mesh for the optics, 178 bands, k·p interpolation between the k-points): 2.5 min on 4 vCPUs (AMD EPYC)."]}}